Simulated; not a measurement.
{"formula": "Sr4Bi2O", "space_group": "P2_1/m", "property": "effective masses", "method": {"name": "r²SCAN+rVV10 without spin–orbit coupling or phonons, as the bare bands' conductivity masses, averaged over each edge's carriers at 300 K", "program": "The DFT code and BoltzTraP2 26.3.1", "known_error": "In our tests on two lead chalcogenides, of whose gaps spin–orbit coupling takes much, masses without it were about four times the measured ones or more."}, "notes": ["A carrier's mass is the harmonic mean over directions.", "The distance to the next band is the least at one k-point, among the states within 0.1 eV of the edge.", "The remaining notes are on the crystal's structure and ground state.", "The ground state's two gaps alone don't show whether spin–orbit coupling has inverted the bands.", "Without spin–orbit coupling, the gap in r²SCAN+rVV10 of a compound of Pb, Bi or Po can be far wider than the real one, as it is in PbTe and Bi₂Te₃.", "With spin–orbit coupling a gap in r²SCAN+rVV10 is usually too narrow, unless the bands are inverted, so it needn't be nearer the real one than the gap without."], "caution": "Some of these results are doubtful; see the notes after them.", "structure": {"cell": {"a": 7, "b": 7.338, "c": 9.875, "beta": 110.8}, "sites": [["Sr", "2e", 0.0744, 0.25, 0.3461], ["Sr", "2e", 0.1292, 0.25, 0.953], ["Sr", "4f", 0.4925, 0.5085, 0.7327], ["Bi", "2e", 0.6936, 0.25, 0.0342], ["Bi", "2e", 0.8046, 0.25, 0.5829], ["O", "2e", 0.2852, 0.25, 0.2097]], "relaxed_in": "r²SCAN+rVV10", "starting_structure": "a calculated one from the Alexandria database"}, "values": {"electron_mass_mₑ": 0.13, "electron_masses_by_direction_mₑ": {"at 5° from c": 0.2, "across that direction": 0.11}, "electron_density_of_states_mass_mₑ": 0.12, "effective_density_of_conduction_states_at_300_K_per_cm3": 1e+18, "conduction_bottom_at": "Γ", "distance_to_the_next_conduction_band_eV": 0.41, "hole_mass_mₑ": 0.42, "hole_masses_by_direction_mₑ": {"at 7° from [10−1]": 0.17, "at 21° from the normal to the bc plane": 1.4, "along b": 1.8}, "hole_density_of_states_mass_mₑ": 0.7, "effective_density_of_valence_states_at_300_K_per_cm3": 1.5e+19, "valence_top_at": "Γ", "distance_to_the_next_valence_band_eV": 0.08}, "ground_state": {"method": "r²SCAN+rVV10", "program": "dft", "energy_above_hull_meV_per_atom": 85, "magnetic_order": "none"}, "notes_on_the_results": {"notes": ["Spin–orbit coupling, which is left out, takes much of HSE06's gap, so the real masses may be far from these, and even several times lighter.", "Spin–orbit coupling may invert these bands, which would make these masses false.", "The remaining notes are on the crystal's structure and ground state.", "The crystal lies 85 meV per atom above another structure of this formula, one from the Materials Project in space group I4mm."]}, "run_times": {"this_property": ["r²SCAN+rVV10 single point with band energies, 6 runs (14 atoms, 60 k-points): from 11 s (bands at 40 k-points) to 42 s (bands at 168 k-points) on 16 vCPUs (AMD EPYC), summing to 2.7 min.", "BoltzTraP2, band interpolation and Boltzmann transport (14 atoms, 4 bands, 702 irreducible k-points): 23 s on 4 vCPUs (AMD EPYC).", "Together these used 45 vCPU-minutes."]}}